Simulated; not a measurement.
{"formula": "La2Pt3Sn5", "space_group": "Cmc2_1", "property": "Mössbauer parameters", "of": {"nucleus": "119Sn"}, "method": {"name": "r²SCAN", "program": "dft", "known_error": "In our tests its isomer shifts missed 27 measured ones by 0.12 mm/s on average, and its splittings were typically a quarter off, and too large for tin(II)."}, "notes": ["The parameters are for atoms at rest. Velocities are for the γ ray of 23.87 keV. The splitting has the sign of eQVzz, for the excited level's tabulated quadrupole moment Q of −132 mb (Stone, IAEA, INDC(NDS)-0833, 2021). A site's number counts its element's sites in the structure's order.", "The isomer shift is against CaSnO₃ or SnO₂, from the density at the nucleus by a straight line that is fitted to the measured shifts of 27 sites. How well it ranks similar crystals hasn't been tested.", "Spin–orbit coupling is left out, which can move the gradients at and beside Pt and Sn. In our tests it moved some heavy elements' by next to nothing, and Bi's in Bi₂Se₃ by over half.", "The remaining notes are on the crystal's structure and ground state.", "r²SCAN puts grey tin, the reference for Sn, about 0.1 eV per atom too far below white tin, the metal (against the real difference in Mehl et al., arXiv:2010.07168). So a metal's formation energy can be about 0.1 eV too high for each Sn atom, as our fit to measured intermetallics also finds, with a wide scatter. That changes its energy above the hull only where elemental Sn is a competing phase."], "values": {"sites": {"Sn1": {"isomer_shift_mm_per_s": 1.98, "quadrupole_splitting_mm_per_s": -1.88, "Vzz_1e21_V_per_m2": 22.2, "asymmetry": 0.35, "Vzz_axis": "at 85° to its shortest bond (to Pt)"}, "Sn2": {"isomer_shift_mm_per_s": 2.01, "quadrupole_splitting_mm_per_s": 0.74, "Vzz_1e21_V_per_m2": -8.85, "asymmetry": 0.28, "Vzz_axis": "at 31° to its shortest bond (to Pt)"}, "Sn3": {"isomer_shift_mm_per_s": 2.06, "quadrupole_splitting_mm_per_s": -0.89, "Vzz_1e21_V_per_m2": 10.5, "asymmetry": 0.3, "Vzz_axis": "at 84° to its shortest bond (to Pt)"}, "Sn4": {"isomer_shift_mm_per_s": 2.06, "quadrupole_splitting_mm_per_s": 1.0, "Vzz_1e21_V_per_m2": -11.8, "asymmetry": 0.38, "Vzz_axis": "at 14° to its shortest bond (to Pt)"}, "Sn5": {"isomer_shift_mm_per_s": 1.82, "quadrupole_splitting_mm_per_s": 0.34, "Vzz_1e21_V_per_m2": -4.03, "asymmetry": 0.43, "Vzz_axis": "along a"}}, "mean_isomer_shift_mm_per_s": 1.99}, "structure": {"cell": {"a": 4.633, "b": 26.778, "c": 7.433}, "sites": [["La", "4a", 0, 0.0238, 0], ["La", "4a", 0, 0.3276, 0.0124], ["Pt", "4a", 0, 0.1059, 0.7407], ["Pt", "4a", 0, 0.2778, 0.5341], ["Pt", "4a", 0, 0.4473, 0.7824], ["Sn", "4a", 0, 0.0971, 0.3692], ["Sn", "4a", 0, 0.2045, 0.8177], ["Sn", "4a", 0, 0.2114, 0.2355], ["Sn", "4a", 0, 0.3793, 0.4917], ["Sn", "4a", 0, 0.4508, 0.1621]], "relaxed_in": "r²SCAN", "starting_structure": "a calculated one from the Alexandria database"}, "ground_state": {"method": "r²SCAN", "program": "dft", "energy_above_hull_meV_per_atom": 30, "magnetic_order": "none"}, "notes_on_the_results": {"notes": ["By Löwdin's projections, Sn1's valence shell holds 1.42 s and 2.74 p electrons, of which the p orbital along the axis of Vzz holds 0.76 electrons, and the two across it 0.99 each on average; Sn3's valence shell holds 1.44 s and 2.66 p electrons, of which the p orbital along the axis of Vzz holds 0.81 electrons, and the two across it 0.92 each on average; Sn4's valence shell holds 1.50 s and 2.60 p electrons, of which the p orbital along the axis of Vzz holds 0.94 electrons, and the two across it 0.83 each on average. These counts move charge from anions to cations, so they compare only between sites with like neighbours, and to about 0.03 electron. In our tests such counts followed large changes of a gradient, but not always those of about 10%. In a few test crystals an s electron was worth about +3.6 mm/s of shift, and a p electron −0.4."]}, "run_times": {"this_property": ["r²SCAN single point with electric field gradients, 2 runs (20 atoms): 39 s (288 k-points) and 62 s (450 k-points) on 16 vCPUs (AMD EPYC).", "r²SCAN single point (20 atoms, 288 k-points): 65 s on 16 vCPUs (AMD EPYC).", "Together these used 44 vCPU-minutes."]}}